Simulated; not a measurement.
{"material": "Pnma PtSi(011) on P6/mmm BaAg₅(10-10)", "family": "joints between two conductors", "design": {"substrate": "BaAg5", "film": "PtSi", "fit": 1}, "method": "One abrupt interface between two stoichiometric slabs in vacuum, at 0 K, with the film strained to the substrate. Indices are on the axes of each space group's standard setting. Each crystal was relaxed beforehand in r²SCAN+rVV10 in VASP. The learned potential PET-MAD ranked its faces and endings, and with D3 chose the arrangement, and but for magnetic metals and some other magnets set the film's thinning and inner displacements and each slab's far face, which DFT holds as they are. r²SCAN+rVV10 in our DFT code (PAW, 480 eV, dipole correction) relaxed up to 6 Å on each side of the interface, and the same atoms of each slab alone, for up to three pairs of endings. The values are those of the pair with the highest work of separation less the cost of its two cuts, which is the potential's less what the bare slabs gain in DFT.", "check_against_measurements": {"summary": "The works were compared with published values for 30 pairs. The 6 pairs of solid elements, whose values rest on estimated surface energies, were 0.27 J/m² off (root mean square), but the 24 of a metal on a carbide, nitride or boride, mostly measured as liquid drops and then raised by 28% (the median by which the solid metals' calculated surface energies exceed their liquids' measured surface tensions), were 1.3 J/m² too high on average, and their differences hardly beat predicting none (1.15 against 1.26 J/m²). The work functions of 41 faces, nearly all of elements, were 0.31 eV off, and 0.11 eV too low on average. Works between other compounds, and the distance, are unchecked. About a fifth of the library was added after this comparison: most of its magnets, ordered alloys and semimetals, every crystal of over 24 atoms, and those with Pr, Nd or a noble gas.", "properties": {"work of separation": {"bar": "missed, with an error in a change of 1.18 J/m², against a bar of 0.45 and 1.44 for predicting no change", "least_change_taken_as_resolved": "1.45 J/m²"}, "contact potential": {"bar": "missed, with an error in a change of 0.41 eV, against a bar of 0.30 and 0.82 for predicting no change", "least_change_taken_as_resolved": "0.45 eV"}}}, "warnings": ["Nothing tests how far the two crystals would react in time, or whether this interface could be grown. Other faces, endings or oxygen contents can give very different values."], "substrate": {"formula": "BaAg5", "space_group": "P6/mmm", "lattice_lengths_A": [5.825, 5.825, 4.541], "face": "(10-10)", "cells_in_the_ending": 1, "outer_planes_before_relaxing": "BaAg, Ag at 1.7 Å, Ag₂ at 2.5 Å", "on_the_relaxed_bare_face": "each element's outermost atom lies at a depth of 0.0 Å for Ba and 0.2 Å for Ag", "bare_work_function_eV": 2.82}, "film": {"formula": "PtSi", "space_group": "Pnma", "lattice_lengths_A": [5.611, 3.606, 5.932], "face": "(011)", "cells_in_the_ending": 1, "outer_planes_before_relaxing": "Si₂, Pt₂ at 0.9 Å, Pt₂ at 1.2 Å, Si₂ at 2.1 Å", "on_the_relaxed_bare_face": "each element's outermost atom lies at a depth of 0.0 Å for Si and 0.9 Å for Pt", "note": "The lattice lengths are the unstrained crystal's, and the bare levels the strained film's.", "bare_work_function_eV": 5.01}, "fit": "2 cells of PtSi(011) on 3 of BaAg₅(10-10), with [100] along [1-210], in 79.3 Å² and 118 atoms; the film is strained by +3.8% and −1.9% in the plane and −1.0% along its normal", "values": {"work_of_separation_J_per_m2": 2.2, "shortest_distance_across_A": 2.39, "contact_potential_eV": 2.19}, "standard_errors": {}, "definitions": {"work_of_separation_J_per_m2": "The energy to part the interface into two relaxed slabs, with the film still strained.", "shortest_distance_across_A": "The shortest distance between an atom of the substrate and one of the film.", "contact_potential_eV": "The film's work function less the substrate's, on the bare faces that join."}, "search": ["the learned potential PET-MAD, with D3's dispersion, relaxed 32 placings of 2 pairs of endings, and has a work of separation of 2.30 J/m² for this one", "BaAg₅ ends, before relaxing and in one cell of its face, in BaAg, Ag at 1.7 Å, Ag₂ at 2.5 Å", "PtSi ends, before relaxing and in one cell of its face, in Si₂, Pt₂ at 0.9 Å, Pt₂ at 1.2 Å, Si₂ at 2.1 Å"], "other_endings": ["in the same DFT with BaAg₅ ending in Ag, Ag₂ at 0.8 Å, Ag at 1.7 Å, which ranks 0.20 J/m² behind: contact potential +0.81 eV and work of separation 1.99 J/m², with a bare work function of 4.19 eV for BaAg₅ and Si–Ag nearest across (its joined cell's furthest atom, of Ag, moved 0.29 Å)"], "bonding": "shortest distance across 2.39 Å (Si–Ag, the film's atom first); contacts within 1.17 times their covalent radii and 0.7 Å of both atoms' shortest: Si–Ag 5.0 per nm² at 2.39–2.70 Å, Pt–Ba 10.1 per nm² at 3.26–3.86 Å, Si–Ba 2.5 per nm² at 3.26–3.65 Å", "structure": {"cell_A": [[0.0, 5.825, 0.0], [-13.622, 0.0, 0.0], [0.0, 0.0, 40.32]], "symbols": "Ag Ag Ag Ag Ba Ag Ag Ag Ag Ag Ba Ag Ag Ag Ag Ag Ba Ag Ag Ag Ag Ag Ba Ag Ag Ag Ag Ag Ba Ag Ag Ag Ag Ag Ba Ag Ag Ag Ag Ag Ba Ag Ag Ag Ag Ag Ba Ag Ag Ag Ag Ag Ba Ag Si Si Pt Pt Pt Pt Si Si Si Si Pt Pt Pt Pt Si Si Si Si Pt Pt Pt Pt Si Si Si Si Pt Pt Pt Pt Si Si Si Si Pt Pt Pt Pt Si Si Si Si Pt Pt Pt Pt Si Si Si Si Pt Pt Pt Pt Si Si Si Si Pt Pt Pt Pt Si Si", "substrate_atoms": 54, "positions_from_the_learned_potential_A": [[-9.09, 0.0, 7.14], [-6.81, 1.42, 7.89], [-6.81, 4.41, 7.89], [-9.09, 2.91, 8.49], [-9.09, 5.82, 10.33], [-6.81, 2.91, 10.33], [-9.08, 2.91, 12.0], [-6.81, 4.37, 12.84], [-6.81, 1.46, 12.84], [-9.08, 5.82, 13.68], [-9.08, 2.91, 15.36], [-6.81, 0.0, 15.36], [-9.07, 5.81, 17.09], [-6.81, 1.44, 17.84], [-6.74, 4.36, 17.85], [-9.04, 3.01, 18.57], [-9.02, 0.17, 20.59], [-6.76, 2.84, 20.29], [-4.55, 0.0, 7.14], [-2.27, 1.42, 7.89], [-2.27, 4.41, 7.89], [-4.54, 2.91, 8.49], [-4.55, 5.82, 10.33], [-2.27, 2.91, 10.33], [-4.54, 2.91, 12.0], [-2.27, 4.37, 12.84], [-2.27, 1.46, 12.84], [-4.54, 5.82, 13.68], [-4.54, 2.91, 15.36], [-2.27, 0.0, 15.36], [-4.53, 0.03, 17.05], [-2.26, 1.45, 17.88], [-2.32, 4.37, 17.86], [-4.51, 2.81, 18.68], [-4.58, 5.68, 20.56], [-2.33, 2.94, 20.44], [-0.0, 0.0, 7.14], [-11.36, 1.42, 7.89], [-11.36, 4.41, 7.89], [-0.0, 2.91, 8.49], [-0.01, 5.82, 10.33], [-11.35, 2.91, 10.33], [0.0, 2.91, 12.0], [-11.35, 4.37, 12.84], [-11.35, 1.46, 12.84], [0.0, 5.82, 13.68], [0.0, 2.91, 15.36], [-11.35, 0.0, 15.36], [-0.02, 0.0, 17.08], [-11.36, 1.48, 17.79], [-11.38, 4.41, 17.85], [-0.06, 2.99, 18.67], [-0.04, 0.11, 20.58], [-11.33, 2.91, 20.17], [-9.33, 0.44, 33.17], [-5.93, 5.39, 33.18], [-10.7, 4.37, 32.43], [-7.29, 1.46, 32.42], [-7.91, 4.43, 32.15], [-11.31, 1.4, 32.16], [-9.29, 2.53, 31.48], [-5.89, 3.3, 31.48], [-7.67, 0.39, 30.31], [-11.08, 5.43, 30.32], [-9.06, 4.38, 29.48], [-5.65, 1.44, 29.48], [-6.23, 4.31, 29.23], [-9.63, 1.51, 29.22], [-7.6, 2.46, 28.35], [-11.02, 3.35, 28.35], [-5.92, 0.42, 27.3], [-9.33, 5.41, 27.33], [-7.31, 4.4, 26.47], [-10.71, 1.43, 26.52], [-11.29, 4.4, 26.2], [-7.88, 1.45, 26.21], [-5.87, 2.51, 25.31], [-9.26, 3.29, 25.45], [-11.12, 0.41, 24.26], [-7.69, 5.44, 24.21], [-12.5, 4.32, 23.49], [-9.09, 1.52, 23.61], [-9.75, 4.37, 23.38], [-6.32, 1.47, 23.15], [-11.09, 2.46, 22.5], [-7.72, 3.36, 22.46], [-2.52, 0.44, 33.17], [-12.74, 5.39, 33.18], [-3.89, 4.37, 32.43], [-0.48, 1.46, 32.42], [-1.1, 4.43, 32.15], [-4.5, 1.4, 32.16], [-2.48, 2.53, 31.48], [-12.7, 3.3, 31.48], [-0.86, 0.39, 30.31], [-4.27, 5.43, 30.32], [-2.25, 4.38, 29.48], [-12.46, 1.44, 29.48], [-13.04, 4.31, 29.23], [-2.82, 1.51, 29.22], [-0.78, 2.46, 28.35], [-4.21, 3.35, 28.35], [-12.76, 0.42, 27.32], [-2.56, 5.41, 27.3], [-0.51, 4.4, 26.51], [-3.9, 1.41, 26.41], [-4.5, 4.34, 26.21], [-1.07, 1.46, 26.15], [-12.66, 2.57, 25.46], [-2.48, 3.28, 25.36], [-4.3, 0.45, 24.14], [-0.92, 5.38, 24.22], [-5.68, 4.34, 23.54], [-2.29, 1.44, 23.31], [-2.9, 4.35, 23.26], [-13.15, 1.44, 23.46], [-4.28, 2.6, 22.26], [-0.81, 3.26, 22.4]], "relaxed_positions_A": [[-9.09, 0.0, 7.14], [-6.81, 1.42, 7.89], [-6.81, 4.41, 7.89], [-9.09, 2.91, 8.49], [-9.09, 5.82, 10.33], [-6.81, 2.91, 10.33], [-9.08, 2.91, 12.0], [-6.81, 4.37, 12.84], [-6.81, 1.46, 12.84], [-9.08, 5.82, 13.68], [-9.08, 2.91, 15.36], [-6.81, 0.0, 15.36], [-9.07, 5.81, 17.1], [-6.8, 1.42, 17.84], [-6.74, 4.36, 17.84], [-9.05, 2.99, 18.55], [-9.03, 0.15, 20.59], [-6.82, 2.88, 20.24], [-4.55, 0.0, 7.14], [-2.27, 1.42, 7.89], [-2.27, 4.41, 7.89], [-4.54, 2.91, 8.49], [-4.55, 5.82, 10.33], [-2.27, 2.91, 10.33], [-4.54, 2.91, 12.0], [-2.27, 4.37, 12.84], [-2.27, 1.46, 12.84], [-4.54, 5.82, 13.68], [-4.54, 2.91, 15.36], [-2.27, 0.0, 15.36], [-4.52, 0.02, 17.07], [-2.25, 1.43, 17.89], [-2.32, 4.37, 17.88], [-4.51, 2.8, 18.69], [-4.58, 5.68, 20.57], [-2.32, 2.93, 20.41], [-0.0, 0.0, 7.14], [-11.36, 1.42, 7.89], [-11.36, 4.41, 7.89], [-0.0, 2.91, 8.49], [-0.01, 5.82, 10.33], [-11.35, 2.91, 10.33], [0.0, 2.91, 12.0], [-11.35, 4.37, 12.84], [-11.35, 1.46, 12.84], [0.0, 5.82, 13.68], [0.0, 2.91, 15.36], [-11.35, 0.0, 15.36], [-0.02, -0.01, 17.08], [-11.37, 1.48, 17.77], [-11.37, 4.42, 17.85], [-0.05, 2.99, 18.67], [-0.03, 0.1, 20.58], [-11.32, 2.84, 20.13], [-9.39, 0.45, 33.24], [-5.98, 5.4, 33.25], [-10.75, 4.38, 32.5], [-7.34, 1.47, 32.49], [-7.97, 4.44, 32.22], [-11.37, 1.41, 32.23], [-9.35, 2.54, 31.54], [-5.94, 3.31, 31.55], [-7.73, 0.4, 30.38], [-11.14, 5.44, 30.39], [-9.12, 4.39, 29.55], [-5.7, 1.45, 29.55], [-6.29, 4.32, 29.3], [-9.69, 1.52, 29.29], [-7.65, 2.47, 28.42], [-11.07, 3.36, 28.42], [-5.94, 0.41, 27.36], [-9.34, 5.43, 27.38], [-7.34, 4.41, 26.5], [-10.74, 1.45, 26.57], [-11.3, 4.41, 26.24], [-7.89, 1.46, 26.27], [-5.9, 2.52, 25.35], [-9.28, 3.28, 25.48], [-11.09, 0.41, 24.29], [-7.68, 5.47, 24.24], [-12.49, 4.34, 23.5], [-9.07, 1.53, 23.63], [-9.72, 4.37, 23.4], [-6.28, 1.48, 23.16], [-11.08, 2.49, 22.49], [-7.68, 3.36, 22.45], [-2.58, 0.45, 33.24], [-12.79, 5.4, 33.25], [-3.94, 4.38, 32.5], [-0.53, 1.47, 32.49], [-1.16, 4.44, 32.22], [-4.56, 1.41, 32.23], [-2.54, 2.54, 31.54], [-12.75, 3.31, 31.55], [-0.92, 0.4, 30.38], [-4.32, 5.44, 30.39], [-2.3, 4.39, 29.55], [-12.51, 1.45, 29.55], [-13.1, 4.32, 29.3], [-2.88, 1.52, 29.29], [-0.84, 2.47, 28.42], [-4.26, 3.36, 28.42], [-12.78, 0.41, 27.37], [-2.57, 5.44, 27.36], [-0.54, 4.41, 26.54], [-3.94, 1.4, 26.43], [-4.5, 4.34, 26.28], [-1.09, 1.47, 26.21], [-12.69, 2.6, 25.51], [-2.51, 3.27, 25.41], [-4.3, 0.45, 24.16], [-0.89, 5.39, 24.26], [-5.67, 4.35, 23.61], [-2.27, 1.45, 23.41], [-2.86, 4.35, 23.32], [-13.11, 1.47, 23.49], [-4.24, 2.61, 22.28], [-0.81, 3.25, 22.4]], "largest_force_eV_per_A": 0.022}, "run_times": ["structure search with the learned potential PET-MAD and D3 (118 atoms): 166 s on 16 vCPUs (Intel Xeon).", "r²SCAN+rVV10 relaxation of a slab in our DFT code, 5 runs (54 to 118 atoms): 49 to 407 s each on 16 vCPUs (AMD EPYC, Intel Xeon).", "r²SCAN+rVV10 single point of a slab in our DFT code, 5 runs (54 to 118 atoms): 51 to 496 s each on 16 vCPUs (AMD EPYC, Intel Xeon)."]}